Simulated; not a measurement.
{"formula": "IrZnIn4", "space_group": "I4/mcm", "property": "Mössbauer parameters", "of": {"nucleus": "193Ir"}, "method": {"name": "r²SCAN", "program": "dft", "known_error": "These runs use's own PAW data, which differ from the ground state's."}, "notes": ["Spin–orbit coupling is left out, which can move the gradients at and beside Ir and In. In our tests it moved some heavy elements' by next to nothing, and Bi's in Bi₂Se₃ by over half."], "values": {"sites": {"Ir": {"isomer_shift_mm_per_s": -0.91, "quadrupole_splitting_mm_per_s": -0.32, "Vzz_1e21_V_per_m2": -2.05, "asymmetry": 0, "Vzz_axis": "along c (towards a neighbouring Zn)"}}}, "structure": {"cell": {"a": 6.905, "c": 10.47}, "sites": [["Ir", "4a", 0, 0, 0.25], ["Zn", "4c", 0, 0, 0], ["In", "16l", 0.1575, 0.6575, 0.1389]], "relaxed_in": "r²SCAN", "starting_structure": "a calculated one from the Alexandria database"}, "ground_state": {"method": "r²SCAN", "program": "dft", "energy_above_hull_meV_per_atom": 19, "magnetic_order": "none"}, "notes_on_the_results": {"notes": ["The parameters are for atoms at rest. Velocities are for the γ ray of 73 keV. The splitting has the sign of eQVzz, for the ground level's tabulated quadrupole moment Q of +751 mb (Stone, IAEA, INDC(NDS)-0833, 2021).", "By Löwdin's projections in the DFT code, Ir's d orbitals hold 8.28 electrons, and dxy + dx²−y² − (dxz + dyz)/2 − dz² is −0.02, with z along the axis of Vzz. These counts move charge from anions to cations, so they compare only between sites with like neighbours, and to about 0.03 electron. A positive imbalance makes Vzz more positive, but uneven p orbitals, which aren't counted, often outweigh it.", "The isomer shift is against Ir metal, from the density at the nucleus by a straight line that is fitted to the measured shifts of 7 sites. So few sites make the known error itself unsure, and five of them are complex ions, which we calculated in salts of our own choice."]}, "run_times": {"this_property": ["r²SCAN single point with electric field gradients (12 atoms, 9×9×9 k-mesh): 44 s on 4 vCPUs (Intel Xeon).", "r²SCAN single point with electric field gradients on a coarser k-mesh as a check (12 atoms, 7×7×7 k-mesh): 40 s on 4 vCPUs (Intel Xeon).", "r²SCAN single point (12 atoms, 7×7×7 k-mesh): 29 s on 4 vCPUs (AMD EPYC).", "Together these used 7.5 vCPU-minutes."]}}